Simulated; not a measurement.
{"formula": "Ti4O7", "space_group": "P-1", "property": "relaxed structure and ground state", "method": {"name": "r²SCAN+rVV10", "program": "dft", "in_general": "The crystal is relaxed with density functional theory in a plane-wave PAW code, using r²SCAN+rVV10, with spin. That is r²SCAN, a meta-GGA functional, with the nonlocal rVV10 term for dispersion forces. DFT starts from a learned potential's guess (PET-MAD or PET-OMat) where that lies near the starting structure, and from the starting structure too where the guess goes far. A few collinear magnetic orders are tried wherever a moment survives, and the relaxation keeps the starting symmetry unless such an order lowers it. All this is at 0 K, for perfectly ordered crystals, without zero-point energy, spin–orbit coupling or a Hubbard U.", "caveats": ["The ground state's runs didn't search the filling of the open d or f shell, so a state of lower energy, perhaps with a gap, may have been missed."]}, "structure": {"cell": {"a": 5.576, "b": 6.902, "c": 7.093, "alpha": 64.21, "beta": 71.2, "gamma": 74.99}, "sites": [["Ti", "2i", 0.1776, 0.1017, 0.2602], ["Ti", "2i", 0.194, 0.0997, 0.7603], ["Ti", "2i", 0.2776, 0.6274, 0.5911], ["Ti", "2i", 0.2879, 0.6296, 0.0867], ["O", "2i", 0.0279, 0.1708, 0.5223], ["O", "2i", 0.0874, 0.3835, 0.765], ["O", "2i", 0.1754, 0.7798, 0.7994], ["O", "2i", 0.2057, 0.9463, 0.066], ["O", "2i", 0.3536, 0.3359, 0.0849], ["O", "2i", 0.3927, 0.5305, 0.3474], ["O", "2i", 0.4626, 0.8958, 0.3711]], "relaxed_in": "r²SCAN+rVV10", "starting_structure": "a measured one from the Crystallography Open Database", "before_relaxation": {"space_group": "P-1", "cell": {"a": 5.594, "b": 6.913, "c": 7.13, "alpha": 64.09, "beta": 70.98, "gamma": 75.32}, "sites": [["Ti", "2i", 0.1813, 0.0987, 0.2582], ["Ti", "2i", 0.1875, 0.1005, 0.7573], ["Ti", "2i", 0.2826, 0.6281, 0.5915], ["Ti", "2i", 0.2828, 0.6319, 0.0892], ["O", "2i", 0.0271, 0.1692, 0.5218], ["O", "2i", 0.0862, 0.3862, 0.7631], ["O", "2i", 0.1762, 0.7792, 0.8001], ["O", "2i", 0.2091, 0.9468, 0.0622], ["O", "2i", 0.3536, 0.3404, 0.083], ["O", "2i", 0.3915, 0.5318, 0.3456], ["O", "2i", 0.4602, 0.8956, 0.373]]}}, "values": {"volume_Å3_per_atom": 10.47, "density_g_per_cm3": 4.37, "formation_energy_eV_per_atom": -3.32, "cohesive_energy_eV_per_atom": 6.92, "band_gap_eV": 0.0, "magnetic_order": "antiferromagnetic", "net_spin_moment_μB_per_formula_unit": 0.0, "largest_atomic_spin_moment_μB": 0.36}, "measured": ["Measured at an unlisted temperature: a = 5.594 Å, b = 6.913 Å, c = 7.130 Å, α = 64.09°, β = 70.98° and γ = 75.32° (Hodeau and Marezio, Journal of Solid State Chemistry, 1979; COD 1008049). The relaxed volume is 0.9% smaller. In the measured cell, the relaxed fractional coordinates put every atom within 0.05 Å of its measured place."], "notes_on_the_results": {"notes": ["Relaxed Ti₄O₇: space group P-1, 22 atoms in the primitive cell, 10.47 Å³ per atom, 4.37 g/cm³", "Neighbours: Ti1, Ti2, Ti3 and Ti4 have 6 O at 1.84 to 2.20 Å [TiO₆ octahedron, uneven bonds, angles 76 to 105°]. O1, O3 and O4 have 4 Ti at 1.97 to 2.20 Å. O2, O5 and O6 have 3 Ti at 1.85 to 2.02 Å. O7 has 3 Ti (1 at 1.84, 1 at 1.96 and 1 at 2.09 Å). The shortest Ti–Ti distance is 2.85 Å.", "Formation energy: −3.320 eV per atom, from ω-Ti (space group P6/mmm, lower in r²SCAN+rVV10 than its usual form) and O₂ molecules.", "Cohesive energy: 6.92 eV per atom, from free atoms. The elements' own are Ti 4.92, O 2.85. The calculated values leave out spin–orbit coupling, which lowers the cohesive energy of this crystal by 0.01 eV per atom, to 6.91. That estimate has only the changes in the elements' own cohesive energies.", "Magnetism: antiferromagnetic, with no net moment. Spins are parallel out to 2.93 Å, and opposed in all of the Ti1–Ti3 pairs at 3.12 Å and in all of the Ti1–Ti1 pairs at 3.23 Å. The moments within atomic spheres, whose radii are about 0.4 of each atom's shortest bond and so grow with it, are Ti1 ±0.26, Ti2 ±0.09, Ti3 ±0.35, Ti4 ±0.36 μB.", "This is the lowest state found from 40 collinear starts. On the structure relaxed from parallel spins, rougher runs with fewer k-points give the states these energies in meV per magnetic atom, by the share of pairs that are opposed: this order (none of Ti3–Ti3 at 2.94 Å, all of Ti1–Ti3 at 3.13 Å, none of Ti1–Ti4 at 3.45 Å, none at 3.54 Å, none of Ti3–Ti4 at 3.55 Å and all of Ti1–Ti4 at 3.80 Å), −4.2; parallel, 0; all of Ti3–Ti3 at 2.94 Å, none of Ti1–Ti3 at 3.13 Å, none of Ti1–Ti4 at 3.45 Å, none at 3.54 Å, half of Ti3–Ti4 at 3.55 Å and none of Ti1–Ti4 at 3.80 Å, +2.5. With each relaxed and with the full k-points, this state lies 5.2 meV per magnetic atom below parallel spins. The list leaves out further states, from +3.3 up. The atoms that count as magnetic here are 3/4 of the Ti.", "Band gap (r²SCAN+rVV10): none, as the valence and conduction bands overlap, by at least 0.11 eV. The density of states at the Fermi level, averaged over about 0.1 eV, is 0.25 per eV per atom."]}, "run_times": {"this_calculation": ["The learned potential PET-MAD, first guess at the structure, which DFT may not use (22 atoms): 12 s on 4 vCPUs (AMD EPYC).", "r²SCAN+rVV10 single point, 49 runs: from 7 s (22 atoms, 96 k-points, light settings) to 10 min (44 atoms, 48 k-points, spin-polarised, light settings) on 16 vCPUs, summing to 80 min.", "r²SCAN+rVV10 relaxation, 5 runs (spin-polarised): from 5.2 min (44 atoms, 96 k-points, 7 steps) to 22 min (44 atoms, 256 k-points, 6 steps) on 16 vCPUs, summing to 52 min.", "r²SCAN+rVV10 single point with band energies, 3 runs (44 atoms, 256 k-points, spin-polarised): from 6.0 min (bands at 286 k-points) to 6.8 min (bands at 67 k-points) on 16 vCPUs, summing to 19 min.", "Together these used 40 vCPU-hours."]}}